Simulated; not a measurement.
{"formula": "Ag2As2Se5", "space_group": "C2/m", "property": "lattice thermal conductivity", "of": {"temperature_K": 300}, "method": {"name": "the phonons' Boltzmann equation with three-phonon, four-phonon and isotope scattering but none by electrons, and wave-like tunnelling between branches, on forces from r²SCAN+rVV10", "program": "The DFT code, phono3py 4.13 and FourPhonon 1.3, with our own scripts for the force constants", "known_error": "In our test on six metals, against the lattice's part in published calculations that have the electrons' scattering, three came within 15% and three were about 2 to 4 times too high, and four carbides and nitrides that we checked for their high values were 4 to 9 times too high."}, "notes": ["The crystal is taken as perfectly ordered, and any mixing of its elements on one kind of site, as in a solid solution, would usually lower the conductivity, and greatly if their masses differ widely.", "The conductivity is a mean over directions, for the perfect lattice as it is at 0 K, whether or not that survives to this temperature.", "The force constants were fitted to the forces in 158 randomly displaced supercells, without the long-range forces of Born charges, which need a gap.", "The strongest bonds set the cubic forces' share, which says little of a loosely held atom.", "The carriers' medians are weighted by the heat that each mode carries, and that of the free path needn't be the product of the other two. These medians follow whichever modes still carry the heat, so more scattering can raise them.", "Branches are counted from the lowest at each wavevector.", "The phonons' mesh has 1,026 wavevectors, and a listed mode's share of the heat is that of all its equivalent wavevectors together. The modes nearest Γ also stand for the longer waves that the mesh misses, so their shares, and those of the lowest frequencies, depend on the mesh. The four-phonon rates are sampled at random, so the lifetime and share of a mode that is scattered mostly that way can be far off.", "Tunnelling between branches is in the conductivity, and is left out of the shares of the heat and of the medians.", "An element's sites are numbered in the order in which the structure lists them.", "The heat capacity and the diffusivity too are the vibrations' alone.", "The supercells' electrons are smeared by 0.2 eV, which weakens any anomaly that comes from the Fermi surface.", "Wavevectors q are in the reciprocal axes of the conventional cell."], "caution": "Some of these results are doubtful; see the notes after them.", "values": {"conductivity_W_per_m_K": 0.93, "conductivity_by_axis_W_per_m_K": {"a": null, "b": 1.7, "c": null}, "principal_conductivities_W_per_m_K": [null, null, 1.7], "isotopically_pure_conductivity_W_per_m_K": 0.94, "conductivity_in_100_nm_grains_W_per_m_K": 0.8, "frequency_below_which_heat_is_carried_in_100_nm_grains_cm-1": {"50%": 41, "90%": 156}, "percent_of_heat_by_the_lowest_three_branches_in_100_nm_grains": 47, "lattice_thermal_diffusivity_mm2_per_s": 0.6, "isochoric_heat_capacity_MJ_per_m3_K": 1.56, "heat_carriers": {"median_free_path_nm": 7.0, "median_speed_km_per_s": 1.4, "median_lifetime_ps": 5.5, "percent_of_heat_capacity_that_carries_half_the_heat": 2.1}, "frequency_below_which_heat_is_carried_cm-1": {"50%": 32, "90%": 132}, "percent_of_heat_by_frequency_cm-1": {"0 to 50": 64, "50 to 100": 21, "100 to 150": 7, "150 to 200": 2, "200 to 250": 1, "250 to 300": 5}, "percent_of_heat_by_branch": {"1": 16, "2": 22, "3": 17, "4": 6, "5": 3, "6": 2, "7 to 27": 33}, "modes_that_carry_the_most_heat": [{"branch": 2, "at": "q = (0, 0, 1/9)", "equivalent_wavevectors": 2, "frequency_cm-1": 9, "speed_km_per_s": 1.7, "lifetime_ps": 140, "percent_of_heat": 3.6}, {"branch": 3, "at": "q = (0, 1/19, 0)", "equivalent_wavevectors": 2, "frequency_cm-1": 18, "speed_km_per_s": 3.4, "lifetime_ps": 24, "percent_of_heat": 2.0}, {"branch": 2, "at": "q = (0, 1/19, 0)", "equivalent_wavevectors": 2, "frequency_cm-1": 9, "speed_km_per_s": 1.9, "lifetime_ps": 72, "percent_of_heat": 2.0}, {"branch": 3, "at": "q = (1/3, 1/19, 0)", "equivalent_wavevectors": 4, "frequency_cm-1": 22, "speed_km_per_s": 2.7, "lifetime_ps": 16, "percent_of_heat": 1.8}, {"branch": 3, "at": "q = (1/3, 0, 0)", "equivalent_wavevectors": 2, "frequency_cm-1": 13, "speed_km_per_s": 2.2, "lifetime_ps": 38, "percent_of_heat": 1.8}, {"branch": 3, "at": "q = (0, 1/19, 1/9)", "equivalent_wavevectors": 4, "frequency_cm-1": 23, "speed_km_per_s": 3.0, "lifetime_ps": 11, "percent_of_heat": 1.3}, {"branch": 1, "at": "q = (1/3, 0, 0)", "equivalent_wavevectors": 2, "frequency_cm-1": 7, "speed_km_per_s": 1.5, "lifetime_ps": 57, "percent_of_heat": 1.3}, {"branch": 3, "at": "q = (0, 0, 1/9)", "equivalent_wavevectors": 2, "frequency_cm-1": 17, "speed_km_per_s": 2.8, "lifetime_ps": 17, "percent_of_heat": 1.2}], "heat_capacity_weighted_anharmonic_linewidth_percent_of_frequency": 5.7, "cubic_forces_at_classical_thermal_displacements_percent_of_harmonic": 21, "four_phonon_percent_of_heat_carrying_phonons_scattering": 16, "tunnelling_percent_of_conductivity": 18}, "structure": {"cell": {"a": 19.225, "b": 3.589, "c": 6.806, "beta": 102.89}, "sites": [["Ag", "4i", 0.4047, 0, 0.0417], ["As", "4i", 0.1025, 0, 0.5066], ["Se", "2a", 0, 0, 0], ["Se", "4i", 0.1745, 0, 0.8437], ["Se", "4i", 0.3319, 0, 0.6194]], "relaxed_in": "r²SCAN+rVV10", "starting_structure": "a calculated one from the Alexandria database"}, "ground_state": {"method": "r²SCAN+rVV10", "program": "dft", "energy_above_hull_meV_per_atom": 96, "magnetic_order": "none"}, "notes_on_the_results": {"notes": ["The direction of the lowest principal value lies 20° from the normal to b and c.", "The lowest value by direction isn't settled, since much of it is tunnelling between modes, which this method overestimates across weakly bound layers or chains. So only the highest counts as a value.", "In r²SCAN+rVV10 the crystal has no gap, or one of under 0.1 eV. Heat that electrons carry, which is most of a good metal's, is left out, and so is their scattering of phonons. In our test, InAs, InSb and black phosphorus, whose calculated gaps are under 0.1 eV, came within 13% of their measured conductivities. Cu, TiC and θ-TaN came within 15% of the lattice's part in published calculations that have that scattering, but W was 4 times as high. Al was about 2 to 3.5 times as high as published even without it. TiN, HfN, TaC and NbC, which were checked for their high values, were 4 to 9 times as high as published lattice parts.", "The conductivity would be 20% higher without four-phonon scattering, and 2% lower in the relaxation-time approximation.", "Our own correction for the longest sound waves, which phono3py's mesh samples poorly, gives 9% of the conductivity.", "The grains' walls are taken to scatter every phonon. The conductivity in grains includes 0.17 W/(m K) of tunnelling, which was calculated again with the walls' scattering added to the modes' widths.", "Tunnelling isn't calculated again for the mean values without four-phonon scattering and with one isotope of each element, but is held at 0.17 W/(m K).", "By the fitted force constants, the lowest optical mode at Γ is 27 cm⁻¹, moving the atoms mostly along c, with 41% of its kinetic energy on Se (21% on Se3 and 20% on Se2), 32% on Ag and 27% on As; and the lowest mode of the waves that double the cell, at q = (0, 0, 1/2), is 17 cm⁻¹, moving the atoms mostly along a, with 55% of its kinetic energy on Se (29% on Se2 and 24% on Se1) and 40% on Ag. Under 40 cm⁻¹ the fit can be off by tens of cm⁻¹, and can hide a weak instability. A mode can be low because its atoms are heavy, so these shares needn't show which atom is held most loosely.", "At 300 K its phonons are strongly damped. Heat then also shifts their frequencies, which is left out, and can change the value by a third or more.", "The fitted force constants give no imaginary phonon.", "Its harmonic spectrum, by frozen waves, leaves it unsettled whether any mode is imaginary."]}, "run_times": {"this_property": ["Drawing of randomly displaced supercells: 1 s on 4 vCPUs (AMD EPYC).", "r²SCAN+rVV10 single point, 162 runs: from 17 s (27 atoms, 28 k-points) to 2.2 min (45 atoms, 40 k-points) on 16 vCPUs (Intel Xeon), summing to 1.8 h.", "phono3py and FourPhonon, phonon Boltzmann transport with three-phonon scattering and randomly sampled four-phonon processes, after a fit of force constants to given forces (9 atoms, 1,026 three-phonon q-points): 5.8 min on 16 vCPUs (AMD EPYC).", "Together these used 30 vCPU-hours."]}}